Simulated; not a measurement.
{"formula": "MgWRu2", "space_group": "Fm-3m", "property": "relaxed structure and formation energy", "method": {"name": "r²SCAN", "program": "dft", "known_error": "On alloys and other crystals with few anions or none in our tests, it missed measured formation enthalpies by 0.05 eV per atom and volumes by 1.5% on average. Its competing phases and elements may have used any of our builds. Put on one zero, their energies agreed within 0.13 meV per atom in nine of ten, but about one magnetic run in fifty ended in another state."}, "notes": ["A learned potential took the relaxation's first steps, and DFT finished it. No distortion of lower symmetry was looked for, except any that an order of spins or orbitals brings, so the crystal may be unstable against one.", "The values with spin–orbit coupling rest on a further run, with no atom moved. All the others leave it out.", "The hull is built from a list of measured and predicted phases of these elements, in the same method. Most of those were relaxed by a learned potential and then loosely by DFT, which in a few left the potential's cell as it was.", "In our tests the cohesive energies of 22 transition metals missed by 0.4 eV per atom on average, and a compound carries its elements' errors in proportion.", "The states at the Fermi level are averaged over about 0.1 eV.", "The formation energy is relative to hcp Mg, bcc W and hcp Ru.", "Our list of phases has no other structure of this formula, so none was compared.", "The relaxed crystal is itself among the listed phases, one from the Materials Project."], "structure": {"cell": {"a": 6.145}, "sites": [["Mg", "4a", 0, 0, 0], ["W", "4b", 0.5, 0.5, 0.5], ["Ru", "8c", 0.25, 0.25, 0.25]], "relaxed_in": "r²SCAN", "before_relaxation": {"source": "a calculated one from the Materials Project", "space_group": "Fm-3m", "cell": {"a": 6.149}, "sites": [["Mg", "4a", 0, 0, 0], ["W", "4b", 0.5, 0.5, 0.5], ["Ru", "8c", 0.25, 0.25, 0.25]]}}, "values": {"formation_energy_eV_per_atom": -0.176, "energy_above_hull_meV_per_atom": 0, "cohesive_energy_eV_per_atom": 5.74, "band_gap_eV": 0.0, "states_at_fermi_level_per_eV_per_atom": 0.1, "unenhanced_sommerfeld_coefficient_mJ_per_K2_per_mol_of_atoms": 0.24, "density_g_per_cm3": 11.74, "volume_Å3_per_atom": 14.5, "magnetic_order": "none", "formation_energy_with_spin_orbit_eV_per_atom": -0.171, "band_gap_with_spin_orbit_eV": 0.0, "states_at_fermi_level_with_spin_orbit_per_eV_per_atom": 0.1, "dimensions_of_bonding": 3, "is_polar": false, "nearest_neighbours_Å": {"Mg–Ru": 2.66, "W–Ru": 2.66}, "neighbours": {"Mg": "8 Ru at 2.66 Å and 6 W at 3.07 Å", "W": "8 Ru at 2.66 Å and 6 Mg at 3.07 Å", "Ru": "4 W at 2.66 Å, 4 Mg at 2.66 Å and 6 Ru at 3.07 Å"}, "lowest_mixture_of_other_formulas": [{"formula": "WRu3", "space_group": "P6_3/mmc", "share_of_atoms": 0.444, "formation_energy_eV_per_atom": -0.051, "structure_is_from": "the Materials Project"}, {"formula": "Mg3Ru2", "space_group": "P4_132", "share_of_atoms": 0.417, "formation_energy_eV_per_atom": -0.138, "structure_is_from": "the Materials Project"}, {"formula": "W", "share_of_atoms": 0.139}], "energy_above_that_mixture_meV_per_atom": -95}, "notes_on_the_results": {"notes": ["No lower state came from starting with parallel spins.", "Its electrons could fill whole bands, but these overlap the next by at least 0.72 eV."]}, "run_times": {"relaxation_and_ground_state": ["The learned potential PET-MAD, first guess at the structure, which DFT may not use (4 atoms): 16 s on 4 vCPUs (AMD EPYC).", "r²SCAN single point, 4 runs (4 atoms): from 3 s (6×6×6 k-mesh, spin-polarised) to 9 s (8×8×8 k-mesh, light settings) on 4 vCPUs, summing to 20 s.", "r²SCAN relaxation, 2 runs (4 atoms, 4 steps): 5 s (9×9×9 k-mesh) and 11 s (15×15×15 k-mesh) on 4 vCPUs (Intel Xeon 6975P-C).", "r²SCAN single point with band energies, 4 runs (4 atoms, 9×9×9 k-mesh): from 3 s (bands at 9 k-points) to 14 s (bands at 414 k-points) on 4 vCPUs (AMD EPYC), summing to 26 s.", "r²SCAN single point with density of states (4 atoms, 13×13×13 k-mesh): 9 s on 4 vCPUs (Intel Xeon Platinum 8488C).", "r²SCAN+SOC single point with density of states (4 atoms, 13×13×13 k-mesh): 13 s on 4 vCPUs (Intel Xeon 6975P-C).", "Together these used 6.7 vCPU-minutes."]}}